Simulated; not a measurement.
{"formula": "Ta5Ru6Rh", "space_group": "Immm", "property": "Mössbauer parameters", "of": {"nucleus": "99Ru"}, "method": {"name": "r²SCAN", "program": "dft", "known_error": "In our tests its isomer shifts missed 11 measured ones by 0.06 mm/s on average, of a range of 1.9."}, "notes": ["The parameters are for atoms at rest. Velocities are for the γ ray of 89.4 keV. The coupling is eQVzz, for the excited level's tabulated quadrupole moment Q of +231 mb (Stone, IAEA, INDC(NDS)-0833, 2021). A site's number counts its element's sites in the structure's order.", "The isomer shift is against Ru metal, from the density at the nucleus by a straight line that is fitted to the measured shifts of 11 sites. Four of those are complex ions, which we calculated in salts of our own choice. We haven't compared this nucleus's calculated couplings with measured ones.", "Spin–orbit coupling is left out, which can move the gradients at and beside Ta. In our tests it moved some heavy elements' by next to nothing, and Bi's in Bi₂Se₃ by over half."], "values": {"sites": {"Ru1": {"isomer_shift_mm_per_s": -0.07, "quadrupole_coupling_mm_per_s": 0.31, "Vzz_1e21_V_per_m2": 4.03, "asymmetry": 0.03, "Vzz_axis": "along c"}, "Ru2": {"isomer_shift_mm_per_s": -0.04, "quadrupole_coupling_mm_per_s": -0.27, "Vzz_1e21_V_per_m2": -3.52, "asymmetry": 0.8, "Vzz_axis": "along its bonds to Rh and Ta"}}, "mean_isomer_shift_mm_per_s": -0.05}, "structure": {"cell": {"a": 4.253, "b": 6.854, "c": 12.707}, "sites": [["Ta", "2a", 0, 0, 0], ["Ta", "4i", 0, 0, 0.36], ["Ta", "4j", 0.5, 0, 0.1816], ["Ru", "4h", 0, 0.282, 0.5], ["Ru", "8l", 0, 0.2315, 0.1686], ["Rh", "2d", 0.5, 0, 0.5]], "relaxed_in": "r²SCAN", "starting_structure": "a calculated one from the Alexandria database"}, "ground_state": {"method": "r²SCAN", "program": "dft", "energy_above_hull_meV_per_atom": 31, "magnetic_order": "none"}, "notes_on_the_results": {"notes": ["By Löwdin's projections, Ru1's d orbitals hold 7.37 electrons, and dxy + dx²−y² − (dxz + dyz)/2 − dz² is +0.06, with z along the axis of Vzz; Ru2's d orbitals hold 7.34 electrons, and dxy + dx²−y² − (dxz + dyz)/2 − dz² is −0.04, with z along the axis of Vzz. These counts move charge from anions to cations, so they compare only between sites with like neighbours, and to about 0.03 electron. A positive imbalance makes Vzz more positive, but uneven p orbitals, which aren't counted, often outweigh it."]}, "run_times": {"this_property": ["r²SCAN single point with electric field gradients (12 atoms, 1,080 k-points): 18 s on 16 vCPUs (AMD EPYC).", "r²SCAN single point with electric field gradients (12 atoms, 480 k-points): 30 s on 4 vCPUs (AMD EPYC).", "r²SCAN single point (12 atoms, 480 k-points): 42 s on 4 vCPUs (AMD EPYC).", "Together these used 9.6 vCPU-minutes."]}}